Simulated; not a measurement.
{"formula": "Cr2AlSi3", "space_group": "P4mm", "property": "magnetic ground state among collinear orders", "method": {"name": "r²SCAN", "program": "dft", "known_error": "On metals of V to Ni other than oxides and halides in our tests, it told rightly whether a magnet has a net moment or is an antiferromagnet in 82 of 96, made strong magnets' net moments 14% too large on average, and gave moments to 13 of 22 that have no magnetic order. Its competing phases and elements may have used any of our builds. Put on one zero, their energies agreed within 0.13 meV per atom in nine of ten, but about one magnetic run in fifty ended in another state."}, "notes": ["The moments are spins alone, and a site's is that within a sphere whose radius is about 0.4 of its atom's shortest bond.", "A label such as Cr1 counts that element's sites, in the structure's order.", "Moments that are too large can reverse the polarisation's sign, as they do in iron.", "r²SCAN puts the magnetic metals Cr, Fe and Co too low in energy beside many of their compounds, so one that has been made can seem unstable, most of all where that element is among its competing phases.", "In our tests r²SCAN made most magnetic metals' net moments too large, a few by over half. A weak moment can be several times too large, and even a large one may not be real."], "caution": "Some of these results are doubtful; see the notes after them.", "structure": {"cell": {"a": 3.059, "c": 7.769}, "sites": [["Cr", "1a", 0, 0, 0], ["Cr", "1b", 0.5, 0.5, 0.4775], ["Al", "1a", 0, 0, 0.6554], ["Si", "1a", 0, 0, 0.3295], ["Si", "1b", 0.5, 0.5, 0.1573], ["Si", "1b", 0.5, 0.5, 0.8388]], "relaxed_in": "r²SCAN", "starting_structure": "a guess, made by putting other elements into another crystal's structure, and relaxing or resizing it with learned potentials"}, "values": {"magnetic_order": "ferromagnetic", "kind_of_order_is_decided_in_this_method": false, "net_moment_μB_per_formula_unit": 0.99, "magnetisation_T": 0.16, "site_moments_μB": {"Cr1": 0.41, "Cr2": 0.77, "Si1": -0.05, "Si2": -0.04, "Si3": -0.04}, "spin_polarisation_at_fermi_level_percent": -89, "list_of_orders": [{"order": "parallel spins", "energy_meV_per_magnetic_atom": 0}, {"order": "spins opposed in none of the Cr2–Cr2 pairs at 3.06 Å and all of the Cr1–Cr2 pairs at 4.60 Å", "energy_meV_per_magnetic_atom": 1.7}, {"order": "spins opposed in 1/4 of the Cr2–Cr2 pairs at 3.06 Å and half of the Cr1–Cr2 pairs at 4.60 Å (0.6 μB on only 3/4 of the Cr)", "energy_meV_per_magnetic_atom": 22}]}, "ground_state": {"method": "r²SCAN", "program": "dft", "energy_above_hull_meV_per_atom": 43}, "notes_on_the_results": {"notes": ["By their coarse meshes of k-points, the list's energies can be several meV off.", "The polarisation is averaged over about 0.1 eV, and is negative since it favours the minority spin.", "The magnetic order is undecided, since the lowest states are too close to rank with confidence. One of them has opposed spins and no net moment, and the values are for another.", "This is the lowest state found from 15 collinear starts. The list's distances and energies, per Cr, are from rougher runs with fewer k-points, on the structure relaxed from parallel spins. With the two compared states relaxed and with the full k-points, the best other state lies 1.6 meV per Cr higher. The best other state turns over less often than the simplest orders do, as with two layers up and two down, or unevenly, as with one spin in four. Against parallel spins, the lowest of the simplest lies at +20 meV per Cr with the full k-points. The list leaves out further states, from +37 up.", "The majority spin has a gap of 0.67 eV, with the Fermi level within 0.05 eV of its lower edge."]}}